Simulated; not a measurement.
{"property": "binding of a point defect to a dislocation", "host": "Si", "host_structure": "diamond-cubic", "dislocation": "30° Shockley partial", "burgers_vector": "1/6⟨112⟩, 2.22 Å long", "line": "⟨110⟩", "glide_plane": "{111}", "form": "glide set, with its core atoms paired along the line", "defect": "interstitial Ti", "series": ["Interstitials at the 30° Shockley partial in Si, by defect", "Interstitial Ti at the dislocations of Si, by dislocation", "Interstitial Ti at the 30° Shockley partial in diamond-cubic elements, by host"], "definition": "The defect's energy in the perfect crystal less that at its best place found at the core, each over the same cell without it, so that a positive value means attraction. The defect is defined by the atoms added and removed, and may take any shape. The main value has the Fermi level at the middle of each method's own gap, and on each side the charge that HSE06 makes stable there, among those found. The cores' own bands keep their filling.", "cell": "A periodic cell of 576 atoms, 15.4 Å long along the line, has two straight dislocations of opposite sign, joined by a ribbon of intrinsic stacking fault. Each lies 18 Å from the nearest other, and the cell was strained to cancel its mean stress, except along the line. One dislocation takes the defect.", "method": "Plane-wave PAW DFT in our DFT code, at 0 K, with no vibrations or spin–orbit coupling. Every run has a cutoff of 330 eV (the middle of its fade, and below the program's default for many elements) and Gaussian smearing of 0.01 eV. r²SCAN relaxed the structures, at its own lattice. The values in HSE06 and a dielectric-dependent r²SCAN hybrid (8.5% exact exchange, which is 1/ε∞ in r²SCAN) are single points on those. Each supercell's energy follows our DFT code's search for lower electronic states, magnetic ones included. The reference is a perfect supercell of 576 atoms with the same length along the line. Forces are under 0.02 eV/Å, at the k-point (¼, ¼, ¼). Charged cells have Kumagai and Oba's correction, with r²SCAN's static permittivity (a mean of 11.7), and the two cells are aligned by the potential at the atoms farthest from the cores. A charge counts only where our own test finds its carriers bound to the defect, and not spread through the cell or along a core. A carrier that only a hybrid's own relaxation would trap is missed.", "search": "At the core the learned potential PET-MAD made 96 relaxations, from unlike hollows and other places and from random leaps. At each charge of the main search another learned potential relaxed 76 starts. In 216 more in all, the interstitial had changed places with a near atom. DFT relaxed 22 structures: the lowest of those, and at other charges its own lowest, and some for their likeness to the crystal's best. The perfect crystal was searched likewise, with 4 in DFT.", "known_errors": "This kind of calculation missed its small check against measurements. In Si, r²SCAN binds neutral O 44% and neutral B 90% more strongly than measured, and neutral Au 53% more weakly, though measurements average over sites. A weaker check of sites, mostly against images of nitride alloys, passed with 9 of 10: in eight cases in GaN, AlN and diamond (four from one experiment) r²SCAN puts the solute on the observed side of the core, as its size alone would, and in GaN it picks the dislocation that gathers more Al, but not the one that gathers more Mg. Binding energies in other hosts, and the charge levels, are unchecked. In 15 repeats, a cell with 1.8 times the atoms changed r²SCAN's binding by 0.025 eV (3%) on average, and by up to 0.08 eV (20%) for a charged dopant in GaAs. In 5, a longer line changed it by 0.016 eV (1%) on average. In 29 random cases, two searches from different seeds, one twice as wide and neither with exchanges of atoms, gave main values within 0.05 eV in 25. For a vacancy and an interstitial in SiC they differed by 0.6 and 0.7 eV (19 and 66%). In 6 cases the energy at some charge differed by over 0.1 eV, so the other charges and the levels are less sure. On 67 bindings in 14 semiconductors, r²SCAN in VASP differed by 0.024 eV (2%) on average, and at most by 0.18 eV (43%), for Cu in InP. That leaves out five in which VASP ended in another spin state, and those in which it gave no value. In 58 tests of r²SCAN, PBEsol and RPBE on small cells, these settings gave forces within 0.5% of those at 600 eV with the default cores.", "charge": {"at_the_core": 1, "in_the_perfect_crystal": 1}, "binding_energy_eV": {"r²SCAN": 0.12, "HSE06": 0.11, "dielectric-dependent r²SCAN hybrid": 0.13}, "agreement": "All find attraction. They span 0.02 eV, or 17% of their mean size.", "by_charge": {"+2": {"r²SCAN at the core": "9 Si at 2.51–2.99 Å, 2.0 μB", "r²SCAN in the perfect crystal": "10 Si at 2.47–2.81 Å, 2.0 μB, and metastable, as freeing carriers to a band gains 0.09 eV"}, "+1": {"r²SCAN at the core": "9 Si at 2.50–2.98 Å, 3.0 μB", "r²SCAN in the perfect crystal": "10 Si at 2.47–2.77 Å, 3.0 μB", "binding_eV": {"r²SCAN": 0.12, "HSE06": 0.11}}, "0": {"r²SCAN at the core": "10 Si at 2.43–2.82 Å, 2.0 μB", "r²SCAN in the perfect crystal": "10 Si at 2.45–2.79 Å, 2.0 μB", "binding_eV": {"r²SCAN": 0.24, "HSE06": 0.24}}, "−1": {"r²SCAN at the core": "10 Si at 2.42–2.83 Å, 1.0 μB, but not stable while the clean core is neutral, so the core itself may hold these carriers", "r²SCAN in the perfect crystal": "10 Si at 2.46–2.77 Å, 1.0 μB, and metastable, as freeing carriers to a band gains 0.06 eV"}, "−2": {"r²SCAN at the core": "leaves electrons in a band", "r²SCAN in the perfect crystal": "not calculated"}}, "charge_levels": {"about": "Transitions between the charges that count, in eV above the perfect crystal's valence edge, so with no shallow, hydrogen-like ones. HSE06 has only the charges that r²SCAN makes stable, or nearly so, in or near its gap, at the core or in the crystal. The core's are given only within the window in which the clean core stays neutral, as judged by the clean array's bands and by opening a bond to trap two carriers.", "r²SCAN": {"crystal's_gap": 0.77, "in_the_perfect_crystal": {"+1/0": 0.69}, "window": [0.14, 0.73], "at_the_core": {"+1/0": 0.57}, "binding_eV_with_the_Fermi_level_at_the_window's_ends": [0.12, 0.24]}, "HSE06": {"crystal's_gap": 1.15, "in_the_perfect_crystal": {"+2/+1": 0.14, "+1/0": 1.07}, "window": [0.16, 1.11], "at_the_core": {"+2/+1": 0.27, "+1/0": 0.94}, "binding_eV_with_the_Fermi_level_at_the_window's_ends": [0.22, 0.24]}}, "by_place": {"about": "r²SCAN's binding at each unlike place that it relaxed, with the charge +1 there and in the perfect crystal.", "columns": ["x from the core's middle (Å)", "y", "the clean site's volume (% over the crystal's)", "nearest atoms", "binding (eV)"], "rows": [[-0.5, -0.9, 4.4, "9 Si at 2.50–2.98 Å", 0.12], [-2.8, -4.1, 2.2, "10 Si at 2.45–2.83 Å", 0.11], [-0.7, 1.3, 1.7, "9 Si at 2.51–2.94 Å", 0.07], [-3.0, -1.8, 2.2, "10 Si at 2.42–2.89 Å", 0.02], [0.1, 5.4, -1.9, "10 Si at 2.45–2.80 Å", -0.04]]}, "structures_in_r²SCAN": {"about": "Of the main states. Atoms are given in Å from the guest, with z along the line, and at the core y normal to {111}. The crystal's nearest neighbours are 2.36 Å apart. An interstitial's clean site is the six nearest atoms of the clean cell. A Löwdin charge depends on its basis, and suits only a comparison of the two places.", "clean_core": {"period_ang": 7.7, "in_7.70_ang_of_line": {"rings_of_3_4_5_or_7_atoms": {"5": 3}, "atoms_without_their_four_usual_neighbours": {}}, "shortest_and_longest_bonds_ang": {"Si–Si": [2.31, 2.46]}, "least_and_greatest_bond_angle_deg": [90, 126]}, "at_the_core": {"ang_from_the_core's_middle": 1.0, "side": "away from the extra half-plane (stretched)", "clean_site's_Voronoi_volume_percent_over_the_crystal's": 4.4, "electron's_potential_energy_at_the_clean_site_over_the_far_atoms'_eV": -0.09, "nearest_atoms": "9 Si at 2.50–2.98 Å", "host_atoms_that_moved_over_0.3_bonds": 0, "Lowdin_charge_e": 0.67, "moment_added_to_the_cell_muB": 3.0, "guest's_Hirshfeld_moment_muB": 1.63, "charge_correction_eV": 0.07, "atoms": ["Ti 0.00 0.00 0.00", "Si -0.04 -2.50 0.19", "Si -1.62 0.76 1.77", "Si 2.42 0.71 0.97", "Si -1.38 0.69 -2.28", "Si 0.49 1.76 2.06", "Si -1.26 -1.66 -1.87", "Si 2.24 -1.69 0.53", "Si -1.23 -1.63 2.05", "Si -2.55 1.51 -0.32", "Si 0.58 1.68 -3.25", "Si 3.59 1.49 -0.95", "Si 2.62 0.66 -2.95"]}, "in_the_perfect_crystal": {"nearest_atoms": "10 Si at 2.47–2.77 Å", "host_atoms_that_moved_over_0.3_bonds": 0, "Lowdin_charge_e": 0.51, "moment_added_to_the_cell_muB": 3.0, "guest's_Hirshfeld_moment_muB": 1.41, "charge_correction_eV": 0.07, "atoms": ["Ti 0.00 0.00 0.00", "Si 1.16 -0.83 -2.02", "Si 1.16 -0.82 2.02", "Si 0.00 2.47 0.00", "Si -2.33 -0.82 0.00", "Si 1.13 1.60 -1.96", "Si -1.13 -1.60 -1.96", "Si -2.26 1.60 0.00", "Si 1.13 1.60 1.96", "Si 2.26 -1.60 0.00", "Si -1.13 -1.60 1.96"]}}, "run_times": ["r²SCAN relaxation of the host alone in the dipole's cell, with a search for lower electronic states, in our DFT code (576 atoms): 293 s on 32 vCPUs (AMD EPYC).", "a search of a defect's sites and shapes, with the learned potential PET-MAD, 2 runs (576 atoms): 316 to 466 s each on 16 vCPUs (AMD EPYC).", "r²SCAN relaxation of the defect in the dipole's cell, with a search for lower electronic states, in our DFT code, 10 runs (577 atoms): 940 to 1,556 s each on 32 vCPUs (AMD EPYC).", "relaxations with a learned potential, and not DFT, 18 runs (577 atoms): 4 to 23 s each on one shared H100.", "r²SCAN relaxation of the defect in the dipole's cell, with a search for lower electronic states, in our DFT code, 12 runs (577 atoms): 47 to 69 s each on one H100.", "HSE06 single point of the defect in the dipole's cell, with a search for lower electronic states, in our DFT code (577 atoms): 85 s on one H200.", "HSE06 single point of the host alone in the dipole's cell, with a search for lower electronic states, in our DFT code (576 atoms): 46 s on one H100.", "HSE06 single point of the defect in the dipole's cell, with a search for lower electronic states, in our DFT code, 4 runs (577 atoms): 96 to 109 s each on one H100.", "r²SCAN relaxation of carriers that the clean core traps, in the dipole's cell, with a search for lower electronic states, in our DFT code, 2 runs (576 atoms): 335 to 360 s each on 32 vCPUs (AMD EPYC).", "dielectric-dependent r²SCAN hybrid single point of the defect in the dipole's cell, with a search for lower electronic states, in our DFT code (577 atoms): 111 s on one H200.", "dielectric-dependent r²SCAN hybrid single point of the host alone in the dipole's cell, with a search for lower electronic states, in our DFT code (576 atoms): 57 s on one H200.", "r²SCAN relaxation of the host alone in the perfect supercell, with a search for lower electronic states, in our DFT code (576 atoms): 321 s on 32 vCPUs (AMD EPYC).", "r²SCAN relaxation of the defect in the perfect supercell, with a search for lower electronic states, in our DFT code, 4 runs (577 atoms): 1,018 to 1,353 s each on 32 vCPUs (AMD EPYC).", "HSE06 single point of the defect in the perfect supercell, with a search for lower electronic states, in our DFT code, 3 runs (577 atoms): 56 to 126 s each on one H200.", "HSE06 single point of the host alone in the perfect supercell, with a search for lower electronic states, in our DFT code (576 atoms): 47 s on one H100.", "HSE06 single point of the defect in the perfect supercell, with a search for lower electronic states, in our DFT code (577 atoms): 84 s on one H100.", "dielectric-dependent r²SCAN hybrid single point of the defect in the perfect supercell, with a search for lower electronic states, in our DFT code (577 atoms): 79 s on one H200.", "dielectric-dependent r²SCAN hybrid single point of the host alone in the perfect supercell, with a search for lower electronic states, in our DFT code (576 atoms): 56 s on one H200."]}